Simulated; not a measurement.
{"material": "amorphous Al₃₄Sn₃₂In₂₀Ga₁₄ oxide", "nominal_atomic_percent": {"Al": 12.78, "Ga": 5.26, "In": 7.52, "O": 62.41, "Sn": 12.03}, "how_its_cells_were_made": "The learned potential PET-MAD-S 1.6 cooled 6 melts of about 100 atoms (starting temperature 3400 to 4000 K) at 75 to 88 K/ps, with its pressure corrected to DFT's, to 45% of their starting temperature, and then to 300 K in a few ps. VASP, in r²SCAN+rVV10 without spin, then relaxed each glass's atoms and volume at 0 K. Springs kept the hot anions from pairing. So fast a quench leaves more disorder than a real glass has, and the composition may really crystallise or unmix.", "cell": "Number 1 of 6. One cell's values scatter about the glass's.", "atoms_in_the_cell": {"Al": 13, "Ga": 5, "In": 8, "O": 63, "Sn": 12}, "structure": {"method": "A learned potential's quench, last relaxed in r²SCAN+rVV10 by our DFT code.", "cubic_cell_side_angstrom": 10.762, "positions_angstrom": {"Al": [[7.7, 6.57, 0.32], [0.07, 3.5, 3.74], [2.07, 3.63, 1.02], [7.87, 2.94, 2.64], [8.04, 4.73, 8.95], [5.52, 4.78, 3.33], [8.99, 8.61, 4.15], [6.87, 9.14, 5.98], [2.55, 4.49, 4.12], [8.4, 7.04, 7.55], [10.49, 6.11, 8.95], [5.01, 8.67, 0.31], [10.61, 2.94, 9.6]], "Ga": [[4.12, 2.03, 2.98], [3.73, 9.6, 8.48], [10.42, 10.72, 10.02], [4.1, 1.15, 10.63], [9.19, 5.86, 2.67]], "In": [[8.08, 4.08, 5.65], [7.37, 9.29, 9.47], [2.47, 10.06, 1.79], [0.97, 8.49, 7.55], [3.36, 6.57, 1.81], [1.74, 1.06, 4.37], [1.04, 3.98, 6.75], [1.76, 1.07, 7.74]], "O": [[1.57, 3.19, 4.87], [4.16, 4.68, 9.33], [10.13, 4.3, 5.27], [1.44, 4.11, 2.65], [3.01, 0.36, 9.39], [9.38, 4.02, 2.73], [0.76, 7.29, 9.83], [2.33, 5.31, 0.48], [5.78, 1.66, 2.47], [7.98, 9.0, 2.68], [7.94, 5.36, 7.25], [9.61, 1.58, 10.27], [2.95, 5.01, 5.86], [5.92, 3.17, 6.56], [4.99, 8.47, 5.88], [8.61, 6.64, 9.32], [10.02, 7.07, 3.8], [6.68, 7.97, 0.19], [7.39, 6.23, 2.25], [4.83, 8.09, 2.08], [0.71, 10.09, 0.67], [7.33, 3.09, 0.96], [8.45, 9.92, 5.36], [7.45, 8.46, 7.52], [7.65, 0.43, 8.66], [1.31, 5.41, 8.3], [6.89, 5.17, 10.24], [10.64, 1.75, 3.59], [2.66, 9.6, 3.91], [2.56, 6.34, 3.75], [3.83, 1.3, 4.74], [0.51, 10.26, 8.47], [1.49, 7.99, 1.95], [2.87, 2.83, 7.43], [9.78, 4.5, 9.42], [3.63, 7.58, 10.72], [10.16, 7.11, 7.4], [7.18, 0.02, 0.53], [7.56, 7.71, 4.95], [5.23, 6.27, 4.21], [2.49, 1.29, 2.41], [1.89, 7.73, 5.81], [1.16, 2.8, 10.65], [8.41, 2.01, 5.99], [5.05, 5.16, 1.65], [3.76, 2.81, 0.85], [4.94, 6.0, 7.18], [2.91, 7.9, 8.2], [7.66, 3.01, 8.68], [8.23, 1.28, 3.25], [0.55, 0.5, 5.95], [4.33, 10.35, 0.91], [0.22, 2.5, 7.96], [5.25, 9.39, 9.4], [3.08, 10.3, 6.88], [4.09, 3.78, 3.64], [5.86, 9.77, 3.93], [6.0, 10.74, 6.42], [9.34, 9.23, 10.26], [6.98, 3.93, 3.84], [9.49, 6.65, 0.99], [5.53, 2.1, 9.88], [10.55, 9.52, 3.95]], "Sn": [[10.69, 8.21, 0.62], [4.33, 4.12, 7.31], [2.75, 6.27, 9.49], [7.57, 1.7, 10.28], [1.18, 8.03, 3.98], [6.89, 0.01, 2.5], [3.83, 6.84, 5.77], [6.37, 7.72, 3.28], [9.57, 0.71, 4.9], [4.28, 10.24, 5.24], [6.91, 1.58, 7.23], [5.37, 3.96, 0.09]]}}, "density": {"method": "The volume that VASP's r²SCAN+rVV10 gave after the learned potential's quench.", "known_error": "It was 4% from the measured density (root mean square) in 45 oxide glasses and dense films.", "g_per_cm3": 5.4}, "thermal_conductivity": {"method": "Calculated by the harmonic theory of Allen and Feldman, in r²SCAN+rVV10 without spin, by our plane-wave PAW DFT code. That relaxed the cell's atoms again at its volume, to 0.003 eV/Å, and found its force constants by perturbation theory, at 500 eV and Γ. They were interpolated to 4×4×4 wavevectors, with the long-ranged forces of the Born charges. A mode's diffusivity sums its couplings to the others by the heat flux, and we gave that sum's delta function a Gaussian's standard deviation of 1.2 meV, which is four spacings of the lower half of the modes. The modes have Bose–Einstein statistics, and the structure is frozen at every temperature. Anharmonicity, the long free paths of sound waves, any electrons' heat and a film's interfaces are left out.", "known_error": "It usually reads low, and it failed its check on films. For about 55 bulk oxide glasses at room temperature, it gave a median 0.8 of the measured value, and 0.65 to 1.1 for eight in ten. About a quarter of those were measured as diffusivities, which we multiplied by our own heat capacities. For 19 oxide and nitride films the median was 0.8 too, but that range was 0.5 to 1.6, and it predicted the changes between one laboratory's films no better than assuming none. In–Zn and In–Ga–Zn oxides read 0.45 to 0.75, and no oxide of Hf or Zr could be checked. Other temperatures are nearly unchecked, and the cold values can be much lower still, as Si₃N₄'s was at 100 K.", "at_300_k_w_per_m_k": 0.809, "along_x_y_and_z_at_300_k_w_per_m_k": [0.892, 0.781, 0.753], "by_temperature_w_per_m_k": {"100 K": 0.41, "150 K": 0.56, "200 K": 0.67, "250 K": 0.75, "300 K": 0.809, "400 K": 0.883, "500 K": 0.926, "600 K": 0.951}}, "dielectric_response": {"method": "Perturbation theory in r²SCAN+rVV10 by our DFT code, on a shifted 2×2×2 mesh, with the ions' part from the harmonic modes at Γ. One soft mode can dominate that part in a cell.", "known_error": "These weren't themselves checked against measurements. In 356 oxide cells both constants were a median 2% above those of a method in VASP, whose static constant erred by about 25% against measured oxides. That one was 1.6 to 1.8 times too high for five of nine films with much La or Zr, and only 0.4 to 0.6 of the four highest measured constants, those of Nb₂O₅, SrTa₂O₆, LaLuO₃ and a bismuth borate.", "electronic_dielectric_constant": 3.68, "static_dielectric_constant": 11.5, "mean_born_charges_e": {"Al": 2.87, "Ga": 2.88, "In": 3.25, "O": -1.99, "Sn": 3.95}}, "run_times": ["r²SCAN+rVV10 relaxation, perturbation theory with a field and Allen–Feldman sums in our DFT code (101 atoms): 600 s on 16 vCPUs (AMD EPYC)."]}